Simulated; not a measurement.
{"formula": "K2TlUBr6", "space_group": "C2/m", "property": "effective masses", "method": {"name": "r²SCAN+U without spin–orbit coupling or phonons, as the bare bands' conductivity masses, averaged over each edge's carriers at 300 K", "program": "The DFT code and BoltzTraP2 26.3.1"}, "notes": ["A carrier's mass is the harmonic mean over directions.", "The distance to the next band is the least at one k-point, among the states within 0.1 eV of the edge.", "A density-of-states mass is that of one band with both spins which would hold as many carriers.", "The moments are held in their order, which a real crystal may have lost at 300 K. Another order, even of nearly the same energy, can halve or double a heavy mass.", "Values are capped at 50 mₑ. A heavier mass is only rough, and the interpolation's noise can make it far too light.", "These masses can depend strongly on the U, and with the same U two codes differed by a quarter in one of our tests. Real carriers in such a crystal may hop as small polarons, which are left out.", "In reality an actinide's 5f bands are much changed by spin–orbit coupling and by correlation, which are left out, so the figures for any edge that is made of them are only a rough guide.", "Coordinates of k are in the reciprocal axes of the conventional cell.", "The remaining notes are on the crystal's structure and ground state.", "The ground state's moments on uranium are the spins alone, without the orbital moments that spin–orbit coupling brings. The real moments on uranium, and their order, may be quite different, or they may vanish.", "In our tests on UO₂, CeO₂ and CeF₃, the gap in r²SCAN+U was about 1 to 3 eV too narrow (against the measured gaps in Chen and Kaltsoyannis, J. Phys. Chem. C 126, 11426, 2022; Lukens et al., Chemical Science, 2023; and Itoh et al., Journal of Luminescence, 2009).", "With spin–orbit coupling a gap in r²SCAN+U is usually too narrow, so it needn't be nearer the real one than the gap without.", "r²SCAN+U can choose the wrong magnetic order, or give one to a crystal that really has none."], "caution": "Some of these results are doubtful; see the notes after them.", "structure": {"cell": {"a": 14.029, "b": 8.33, "c": 8.294, "beta": 124.01}, "sites": [["K", "4i", 0.2486, 0, 0.7117], ["Tl", "2a", 0, 0, 0], ["U", "2d", 0, 0.5, 0.5], ["Br", "4i", 0.2733, 0, 0.1311], ["Br", "8j", 0.0794, 0.2567, 0.3475]], "relaxed_in": "r²SCAN+U (U = 1 eV on uranium)", "starting_structure": "a calculated one from the Alexandria database"}, "values": {"electron_mass_mₑ": 1.4, "electron_masses_by_direction_mₑ": {"at 7° from c": 1.1, "along b": 1.1, "at 7° from the normal to the bc plane": 4.2}, "electron_density_of_states_mass_mₑ": 1.0, "effective_density_of_conduction_states_at_300_K_per_cm3": 2.7e+19, "conduction_bottom_at": "zone-boundary point k = (0, 0, 0.5)", "distance_to_the_next_conduction_band_of_its_spin_eV": 0.04, "distance_to_the_conduction_bottom_of_the_other_spin_eV": 0.31, "hole_mass_mₑ": 25, "hole_masses_by_direction_mₑ": {"along b": 15, "along c": 19, "normal to the bc plane": "over 50"}, "hole_density_of_states_mass_mₑ": 7.6, "effective_density_of_valence_states_at_300_K_per_cm3": 5.3e+20, "valence_top_at": "zone-boundary point k = (0, 0, 0.5)", "distance_to_the_next_valence_band_of_its_spin_eV": 0.04, "distance_to_the_valence_top_of_the_other_spin_eV": 2.0}, "ground_state": {"method": "r²SCAN+U", "program": "dft", "energy_above_hull_meV_per_atom": 56, "magnetic_order": "ferromagnetic", "kind_of_order_is_decided_in_this_method": false}, "notes_on_the_results": {"notes": ["Holes, whose edge lies at the zone-boundary point k = (0, 0, 0.5): 15.2 mₑ along b, 19.4 along c and 240 normal to the bc plane, with a harmonic mean of 24.7. Their density-of-states mass, that of one band with both spins which would hold as many carriers as all their valleys do, is 7.62 mₑ. At the edge's own wavevector, the next band of its spin lies 0.12 eV lower. Among the states within 0.1 eV of the edge, that vertical distance falls to about 0.04 eV. The other spin's edge lies about 2.00 eV lower.", "The remaining notes are on the crystal's structure and ground state.", "The magnetic order is undecided, since the lowest states are too close to rank with confidence. The spins lie 8.2 Å or more apart and hardly couple, so they would be paramagnetic at all but the lowest temperatures.", "The gap depends on the order: in r²SCAN+U and on the same k-points, another state, with opposed spins and no net moment, has a gap that is 0.06 eV wider."], "on_the_method": {"known_error": "We have no test on magnets or on bands as narrow as its holes', whose masses depend strongly on the functional and the U, and whose real carriers often hop as small polarons."}}, "run_times": {"this_property": ["r²SCAN+U single point with band energies, 5 runs (10 atoms, 120 k-points, spin-polarised): from 65 s to 2.0 min (both of those: bands at 320 k-points) on 16 vCPUs, summing to 6.8 min.", "BoltzTraP2, band interpolation and Boltzmann transport (10 atoms, 11 bands, 544 irreducible k-points): 5 s on 4 vCPUs (Intel Xeon).", "Together these used 1.8 vCPU-hours."]}}